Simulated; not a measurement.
{"formula": "Ca3Pd9B2Bi", "space_group": "P-3m1", "property": "electric field gradients and quadrupole couplings", "method": {"name": "r²SCAN", "program": "our DFT code", "known_error": "In our tests on 74 crystals, 83 quadrupole couplings of various elements lay typically 10% from the measured ones, and within 25% four times in five, though small ones can be far off."}, "notes": ["The gradients are for atoms at rest. Vzz is the tensor's principal value of largest size. A coupling is the size of eQVzz/h, for the isotope's tabulated quadrupole moment Q (Stone, IAEA, INDC(NDS)-0833, 2021, and for Bi arXiv:2503.19488). A site's number counts its element's sites in the structure's order. The gradients are calculated with harder PAW data than usual, which can change the gradients at elements other than Bi by about a tenth.", "Spin–orbit coupling is left out, which can move the gradients at and beside Bi. In our tests it moved some heavy elements' by next to nothing, and Bi's in Bi₂Se₃ by over half."], "caution": "Some of these results are doubtful; see the notes after them.", "structure": {"cell": {"a": 5.854, "c": 9.217}, "sites": [["Ca", "1a", 0, 0, 0], ["Ca", "2d", "1/3", "2/3", 0.3485], ["Pd", "3e", 0.5, 0, 0], ["Pd", "6i", 0.1658, 0.8342, 0.7365], ["B", "2d", "1/3", "2/3", 0.8604], ["Bi", "1b", 0, 0, 0.5]], "relaxed_in": "r²SCAN", "starting_structure": "a calculated one from the Alexandria database"}, "values": {"sites": {"Ca1": {"Vzz_1e21_V_per_m2": -0.34, "asymmetry": 0.0, "isotope": "43Ca", "quadrupole_coupling_size_MHz": 0.335, "highest_NQR_line_MHz": 0.072}, "Ca2": {"Vzz_1e21_V_per_m2": 2.03, "asymmetry": 0.0, "isotope": "43Ca", "quadrupole_coupling_size_MHz": 2.0, "highest_NQR_line_MHz": 0.429}, "Pd1": {"Vzz_1e21_V_per_m2": 6.04, "asymmetry": 0.77, "isotope": "105Pd", "quadrupole_coupling_size_MHz": 96.4, "highest_NQR_line_MHz": 26.5}, "Pd2": {"Vzz_1e21_V_per_m2": -3.78, "asymmetry": 0.47, "isotope": "105Pd", "quadrupole_coupling_size_MHz": 60.4, "highest_NQR_line_MHz": 17.4}, "B": {"Vzz_1e21_V_per_m2": -0.06, "asymmetry": 0.0, "isotope": "11B", "quadrupole_coupling_size_MHz": 0.061, "highest_NQR_line_MHz": 0.031}, "Bi": {"Vzz_1e21_V_per_m2": -11.7, "asymmetry": 0.0, "Vzz_axis": "along c", "isotope": "209Bi", "quadrupole_coupling_size_MHz": 119, "highest_NQR_line_MHz": 19.9}}}, "ground_state": {"method": "r²SCAN", "program": "our DFT code", "energy_above_hull_meV_per_atom": 78, "magnetic_order": "none"}, "notes_on_the_results": {"notes": ["By Löwdin's projections, Bi's p orbital along the axis of Vzz holds 1.24 electrons, and the two across it 1.28 each on average. These counts move charge from anions to cations, so they compare only between sites with like neighbours, and to about 0.03 electron. In our tests an imbalance of under 0.2 electron followed the gradient poorly.", "The gradient at Pd1 and Pd2 is what is left of large parts that cancel. In our repeats of gradients over 0.3 × 10²¹ V/m² that passed our other checks, our DFT code's and VASP's sizes differed by over a quarter at 3 of 36 sites of Pd and 12 of 55 of Pt.", "At Ca1, Ca2, Pd1, Pd2 and B, a coarser mesh of k-points may change the gradient by up to a quarter, or by 0.04 × 10²¹ V/m² where it is small."]}, "run_times": {"this_property": ["Our DFT code, r²SCAN single point with electric field gradients, 2 runs (15 atoms, 800 eV cutoff): 32 s (450 k-points) and 50 s (847 k-points) on 16 vCPUs (Intel Xeon).", "Our DFT code, r²SCAN single point (15 atoms, 450 k-points): 19 s on 16 vCPUs (Intel Xeon).", "Together these used 27 vCPU-minutes."]}}